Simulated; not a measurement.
{"formula": "MnCl2", "space_group": "P-3m1", "property": "Bader charges", "method": {"name": "r²SCAN+U+rVV10 (U = 1.7 eV on Mn), with Bader's analysis of the density", "program": "our DFT code", "known_error": "In our tests on over 100 crystals, our DFT code's and VASP's mean charges of an element differed by 0.01 e in the median, and by about 0.3 e at most, in perchlorates, where our DFT code's match a calculation with all the electrons."}, "notes": ["A Bader charge is not an oxidation state: in a salt it's usually smaller, and in an alloy it also counts how the atoms share the space.", "Our own script averages the atoms' charges, and gives any maximum of the density on a bond between two like atoms of a non-metal or metalloid to those atoms.", "The remaining notes are on the crystal's structure and ground state.", "In our tests on five chlorides and bromides, the gap in r²SCAN with a U was up to 1.5 eV too narrow.", "r²SCAN+U+rVV10 can choose the wrong magnetic order, or give one to a crystal that really has none."], "values": {"mean_charges_e": {"Mn": 1.45, "Cl": -0.73}, "mean_basin_volumes_Å3": {"Mn": 11.2, "Cl": 28.6}}, "structure": {"cell": {"a": 3.69, "c": 5.805}, "sites": [["Mn", "1a", 0, 0, 0], ["Cl", "2d", "1/3", "2/3", 0.2397]], "relaxed_in": "r²SCAN+U+rVV10 (U = 1.7 eV on Mn)", "starting_structure": "a calculated one from the Alexandria database"}, "ground_state": {"method": "r²SCAN+U+rVV10", "program": "our DFT code", "energy_above_hull_meV_per_atom": 0, "magnetic_order": "antiferromagnetic"}, "run_times": {"this_property": ["Our DFT code, r²SCAN+U+rVV10 single point with Bader charges (6 atoms, 400 k-points, spin-polarised): 34 s on 4 vCPUs (Intel Xeon)."]}}